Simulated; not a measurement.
{"formula": "K3TaS4", "space_group": "Pnma", "property": "spin–orbit splittings at the band edges", "method": {"name": "r²SCAN with spin–orbit coupling", "program": "dft", "known_error": "In our tests on 11 semiconductors with no atom heavier than tellurium, r²SCAN's split-off energies were typically 5% under the measured ones (in Carrier and Wei, arXiv:cond-mat/0403409), while its gaps are usually too narrow, and its spin splittings have had only one test against measurement (Sakano et al., arXiv:1205.3005)."}, "notes": ["The bands, and so the gap, were made self-consistent with spin–orbit coupling, with no atom moved.", "The crystal has an inversion, which with time reversal keeps every level twofold, so no band's spins are split.", "The remaining notes are on the crystal's structure and ground state.", "The gap in r²SCAN+rVV10 is typically 20 to 30% too narrow, by our tests."], "structure": {"cell": {"a": 9.238, "b": 10.625, "c": 9.344}, "sites": [["K", "4c", 0.1347, 0.25, 0.0825], ["K", "8d", 0.0563, 0.5441, 0.2885], ["Ta", "4c", 0.2135, 0.25, 0.5139], ["S", "4c", 0.1917, 0.25, 0.7557], ["S", "4c", 0.4882, 0.25, 0.085], ["S", "8d", 0.1665, 0.5732, 0.9475]], "relaxed_in": "r²SCAN+rVV10", "starting_structure": "a measured one from the Crystallography Open Database"}, "values": {"r²SCAN_gap_without_the_coupling_eV": 3.1, "r²SCAN_gap_with_the_coupling_eV": 3.08, "valence_top_at": "Γ", "conduction_bottom_at": "Γ", "valence_spin_splitting_meV": 0, "valence_spin_splitting_coefficient_α_eV_Å": 0, "conduction_spin_splitting_meV": 0, "conduction_spin_splitting_coefficient_α_eV_Å": 0}, "ground_state": {"method": "r²SCAN+rVV10", "program": "dft", "energy_above_hull_meV_per_atom": 0, "magnetic_order": "none"}, "notes_on_the_results": {"notes": ["Without the coupling, neither edge is a threefold level that lies clear of the other bands, so no split-off energy is given."]}, "run_times": {"this_property": ["r²SCAN single point, 2 runs (32 atoms): 11 s (3×3×3 k-mesh) and 15 s (54 k-points) on 16 vCPUs (AMD EPYC).", "r²SCAN single point with band energies, 2 runs (32 atoms, 3×3×3 k-mesh): 14 s (bands at 4 k-points) and 29 s (bands at 47 k-points) on 16 vCPUs (AMD EPYC).", "r²SCAN+SOC single point with band energies (32 atoms, 3×3×3 k-mesh, with a search for the band edges over many further k-points): 45 s on 16 vCPUs (AMD EPYC).", "Together these used 30 vCPU-minutes."]}}